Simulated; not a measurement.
{"formula": "La2CoIr", "space_group": "Amm2", "property": "magnetic ground state among collinear orders", "method": {"name": "r²SCAN", "program": "dft", "known_error": "On metals of V to Ni other than oxides and halides in our tests, it told rightly whether a magnet has a net moment or is an antiferromagnet in 82 of 96, made strong magnets' net moments 14% too large on average, and gave moments to 13 of 22 that have no magnetic order. Its competing phases and elements may have used any of our builds. Put on one zero, their energies agreed within 0.13 meV per atom in nine of ten, but about one magnetic run in fifty ended in another state."}, "notes": ["The moments are spins alone, and a site's is that within a sphere whose radius is about 0.4 of its atom's shortest bond.", "The values with spin–orbit coupling rest on a further run, with no atom moved and the spins started along c. All the others leave it out.", "r²SCAN puts the magnetic metals Cr, Fe and Co too low in energy beside many of their compounds, so one that has been made can seem unstable, most of all where that element is among its competing phases.", "Plain r²SCAN's moments in the antiferromagnetic metals that we tested were about right where the measured ones are large, but 1 to 2 μB too high where those are about 2 μB or less. Plain r²SCAN also gives moments, small or large, to many metals that have no magnetic order."], "caution": "Some of these results are doubtful; see the notes after them.", "values": {"magnetic_order": "antiferromagnetic", "kind_of_order_is_decided_in_this_method": true, "net_moment_μB_per_formula_unit": 0.0, "site_moments_μB": {"Co": [1.6, -1.6]}, "with_spin_orbit": {"sizes_of_spin_moments_μB": {"Co": 1.59}}, "without_it_on_the_same_k_points": {"sizes_of_spin_moments_μB": {"Co": 1.6}}, "list_of_orders": [{"order": "the ground state's order (spins opposed in all of the Co–Co pairs at 4.08 Å, none at 4.12 Å and all at 6.14 Å)", "energy_meV_per_magnetic_atom": -39}, {"order": "spins opposed in none of the Co–Co pairs at 4.08 Å, none at 4.12 Å and all at 6.14 Å", "energy_meV_per_magnetic_atom": -37}, {"order": "spins opposed in half of the Co–Co pairs at 4.08 Å, none at 4.12 Å and all at 6.14 Å", "energy_meV_per_magnetic_atom": -36}, {"order": "spins opposed in all of the Co–Co pairs at 4.08 Å, none at 4.12 Å and none at 6.14 Å", "energy_meV_per_magnetic_atom": -1.1}, {"order": "parallel spins", "energy_meV_per_magnetic_atom": 0}]}, "structure": {"cell": {"a": 4.091, "b": 4.083, "c": 11.625}, "sites": [["La", "2a", 0, 0, 0], ["La", "2b", 0.5, 0, 0.276], ["Co", "2a", 0, 0, 0.7026], ["Ir", "2b", 0.5, 0, 0.5649]], "relaxed_in": "r²SCAN", "starting_structure": "a calculated one from the Alexandria database"}, "ground_state": {"method": "r²SCAN", "program": "dft", "energy_above_hull_meV_per_atom": 163}, "notes_on_the_results": {"notes": ["By their coarse meshes of k-points, the list's energies can be several meV off.", "Spins are opposed in half of the Co–Co pairs at 4.09 Å and in all at 5.78 Å. The spins form alternating (102) layers, 3.3 Å apart.", "This is the lowest state found from eight collinear starts. The list's distances and energies, per Co, are from rougher runs with fewer k-points, on the structure relaxed from parallel spins. With the two compared states relaxed and with the full k-points, this state lies 43 meV per Co below parallel spins. The list leaves out further states, from +17.1 up."]}}